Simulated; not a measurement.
{"formula": "NaAg2CeBr6", "space_group": "R3", "property": "magnetic ground state among collinear orders", "method": {"name": "r²SCAN+U (U = 1 eV on Ce)", "program": "dft", "known_error": "On oxides and halides of Ce and uranium we have tested it on only two measured magnets, which are too few to give its error."}, "notes": ["The moments are spins alone, and a site's is that within a sphere whose radius is about 0.4 of its atom's shortest bond.", "The electrons with a U may settle in several states, and this is the lowest that a search found in this cell. The moment on Ce is the spin alone, without the orbital moment, which opposes the spin and is usually larger.", "In our tests on UO₂, CeO₂ and CeF₃, the gap in r²SCAN+U was about 1 to 3 eV too narrow (against the measured gaps in Chen and Kaltsoyannis, J. Phys. Chem. C 126, 11426, 2022; Lukens et al., Chemical Science, 2023; and Itoh et al., Journal of Luminescence, 2009)."], "caution": "Some of these results are doubtful; see the notes after them.", "structure": {"cell": {"a": 7.235, "c": 20.157}, "sites": [["Na", "3a", 0, 0, 0], ["Ag", "3a", 0, 0, 0.1876], ["Ag", "3a", 0, 0, 0.6894], ["Ce", "3a", 0, 0, 0.5041], ["Br", "9b", 0.0181, 0.6732, 0.7621], ["Br", "9b", -0.0142, 0.3077, 0.596]], "relaxed_in": "r²SCAN+U (U = 1 eV on Ce)", "starting_structure": "a calculated one from the Alexandria database"}, "values": {"magnetic_order": "ferromagnetic", "kind_of_order_is_decided_in_this_method": false, "net_moment_μB_per_formula_unit": 1.0, "magnetisation_T": 0.038, "site_moments_μB": {"Ce": 1.01}}, "ground_state": {"method": "r²SCAN+U", "program": "dft", "energy_above_hull_meV_per_atom": 22}, "notes_on_the_results": {"notes": ["The crystal's relaxation moved far from the starting structure.", "The magnetic order is undecided, since the lowest states are too close to rank with confidence. One of them has opposed spins and no net moment, and the values are for another. The spins lie 7.2 Å or more apart and hardly couple, so they would be paramagnetic at all but the lowest temperatures.", "This is the lowest state found from five collinear starts. With the full k-points, and relaxed only where that promised a gain, the best other state, in which the share of Ce–Ce pairs that are opposed is none at 7.24 Å and all at 7.91 Å, lies within 0.1 meV per Ce of it."]}}